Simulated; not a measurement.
{"formula": "Co3O4", "space_group": "Fd-3m", "property": "the elastic constants, and the bulk, shear and Young's moduli, in a hybrid", "method": {"name": "small strains in a hybrid, starting from the crystal as relaxed in r²SCAN0", "program": "dft", "run_in": "r²SCAN0", "as_run": ["The DFT code strained the relaxed crystal in r²SCAN0. Its stresses aren't corrected for its coarse k-mesh, since we make no such correction for a magnetic insulator."], "in_general": "The crystal is strained slightly along each independent direction, in the hybrid that relaxed it and its own magnetic order. Each cell's atoms are relaxed on a coarse k-mesh, and r²SCAN's change of stress on a fine one corrects for that, except in a magnetic or correlated insulator, or where a strain nearly closes r²SCAN's gap. The moduli are Hill's means at 0 K. The DFT code relaxes the crystal and each strained cell's atoms, and gives the stresses. Our own scripts combine them and fit the constants."}, "notes": ["The DFT code strained the relaxed crystal in r²SCAN0. Its stresses aren't corrected for its coarse k-mesh, since we make no such correction for a magnetic insulator."], "values": {"bulk_modulus_in_GPa": 219, "shear_modulus_in_GPa": 96, "Young's_modulus_in_GPa": 251}, "structure": {"origin_choice": 2, "cell": {"a": 8.033}, "sites": [["Co", "8a", 0.125, 0.125, 0.125], ["Co", "16d", 0.5, 0.5, 0.5], ["O", "32e", 0.2643, 0.2643, 0.2643]], "relaxed_in": "r²SCAN0", "starting_structure": "a measured one from the Crystallography Open Database"}, "notes_on_the_results": {"notes": ["Elastic constants in GPa (atoms relaxed under strains of about 1%, averaged over magnetic domains): C₁₁ = 305, C₁₂ = 176, C₄₄ = 126.", "A polycrystal, by Hill's mean: bulk modulus 219 GPa, shear modulus 96.0 GPa, Young's modulus 251 GPa, Poisson's ratio 0.31."]}, "run_times": {"this_calculation": ["r²SCAN0 relaxation in a fixed cell for the elastic constants, 5 runs (28 atoms, 25 k-points, spin-polarised): from 6.0 min (3 steps) to 2.3 h (10 steps) on 16 vCPUs (AMD EPYC), summing to 5.7 h."]}}